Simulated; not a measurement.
{"formula": "Ba4Au", "space_group": "Pm-3m", "property": "electric field gradients and quadrupole couplings", "method": {"name": "r²SCAN", "program": "dft", "known_error": "In our tests on 74 crystals, 83 quadrupole couplings of various elements lay typically 10% from the measured ones, and within 25% four times in five, though small ones can be far off."}, "notes": ["The gradients are for atoms at rest. Vzz is the tensor's principal value of largest size. A coupling is the size of eQVzz/h, for the isotope's tabulated quadrupole moment Q (Stone, IAEA, INDC(NDS)-0833, 2021). A site's number counts its element's sites in the structure's order.", "Spin–orbit coupling is left out, which can move the gradients at and beside Au. In our tests it moved some heavy elements' by next to nothing, and Bi's in Bi₂Se₃ by over half."], "caution": "The crystal's structure or ground state is in some doubt; see the notes after the results.", "structure": {"cell": {"a": 6.569}, "sites": [["Ba", "1a", 0, 0, 0], ["Ba", "3c", 0, 0.5, 0.5], ["Au", "1b", 0.5, 0.5, 0.5]], "relaxed_in": "r²SCAN", "starting_structure": "a calculated one from the Alexandria database"}, "values": {"sites": {"Ba1": {"Vzz_1e21_V_per_m2": 0.0}, "Ba2": {"Vzz_1e21_V_per_m2": -7.77, "asymmetry": 0.0, "Vzz_axis": "along ⟨100⟩ (towards a neighbouring Au)", "isotope": "137Ba", "quadrupole_coupling_size_MHz": 44.3, "highest_NQR_line_MHz": 22.2}, "Au": {"Vzz_1e21_V_per_m2": 0.0}}}, "ground_state": {"method": "r²SCAN", "program": "dft", "energy_above_hull_meV_per_atom": 13, "magnetic_order": "none"}, "notes_on_the_results": {"notes": ["The remaining notes are on the crystal's structure and ground state.", "Another structure of this formula, one from our own calculations in space group I4/mmm, lies 7 meV per atom below the crystal."]}, "run_times": {"this_property": ["r²SCAN single point with electric field gradients, 2 runs (5 atoms): 11 s (686 k-points) and 17 s (1,458 k-points) on 4 vCPUs (AMD EPYC)."]}}